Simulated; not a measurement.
{"formula": "C17H13ClO6", "space_group": "P-1", "property": "spin–orbit splittings at the band edges", "method": {"name": "r²SCAN with spin–orbit coupling", "program": "dft", "known_error": "In our tests on 11 semiconductors with no atom heavier than tellurium, r²SCAN's split-off energies were typically 5% under the measured ones (in Carrier and Wei, arXiv:cond-mat/0403409), while its gaps are usually too narrow, and its spin splittings have had only one test against measurement (Sakano et al., arXiv:1205.3005)."}, "notes": ["The bands, and so the gap, were made self-consistent with spin–orbit coupling, with no atom moved.", "The crystal has an inversion, which with time reversal keeps every level twofold, so no band's spins are split.", "Coordinates of k are in the reciprocal axes of the conventional cell.", "The remaining notes are on the crystal's structure and ground state.", "In a crystal of molecules, the gap in r²SCAN+rVV10 was typically 35 to 45% narrower than by G₀W₀ in our tests."], "values": {"r²SCAN_gap_without_the_coupling_eV": 4.02, "r²SCAN_gap_with_the_coupling_eV": 4.02, "valence_top_at": "near k = (0.46, 0.17, 0.71)", "conduction_bottom_at": "zone-boundary point k = (0, 0.5, 0.5)", "valence_spin_splitting_meV": 0, "valence_spin_splitting_coefficient_α_eV_Å": 0, "conduction_spin_splitting_meV": 0, "conduction_spin_splitting_coefficient_α_eV_Å": 0}, "structure": {"cell": {"a": 6.86, "b": 9.028, "c": 11.692, "alpha": 79.39, "beta": 74.4, "gamma": 79.74}, "sites": [["C", "2i", 0.0117, 0.2325, 0.4217], ["C", "2i", 0.0292, 0.8456, 0.7616], ["C", "2i", 0.1334, 0.8243, 0.6307], ["C", "2i", 0.1416, 0.6175, 0.1973], ["C", "2i", 0.1802, 0.8726, 0.8277], ["C", "2i", 0.2353, 0.5652, 0.5957], ["C", "2i", 0.2457, 0.0332, 0.789], ["C", "2i", 0.3077, 0.4848, 0.1916], ["C", "2i", 0.3161, 0.6984, 0.6213], ["C", "2i", 0.3313, 0.077, 0.8827], ["C", "2i", 0.3605, 0.7487, 0.8181], ["C", "2i", 0.3639, 0.3967, 0.0989], ["C", "2i", 0.4096, 0.0629, 0.6727], ["C", "2i", 0.4143, 0.4524, 0.2809], ["C", "2i", 0.4202, 0.6628, 0.7233], ["C", "2i", 0.4409, 0.8601, 0.2945], ["C", "2i", 0.4729, 0.7187, 0.9051], ["H", "2i", 0.0369, 0.2571, 0.1912], ["H", "2i", 0.0961, 0.0608, 0.2356], ["H", "2i", 0.0666, 0.6342, 0.2896], ["H", "2i", 0.0989, 0.8689, 0.9223], ["H", "2i", 0.1072, 0.1144, 0.7866], ["H", "2i", 0.1712, 0.9324, 0.577], ["H", "2i", 0.2006, 0.722, 0.149], ["H", "2i", 0.281, 0.4189, 0.0294], ["H", "2i", 0.3513, 0.1351, 0.6001], ["H", "2i", 0.3671, 0.517, 0.3553], ["H", "2i", 0.4321, 0.7259, 0.5382], ["H", "2i", 0.4309, 0.7859, 0.978], ["H", "2i", 0.4954, 0.9585, 0.6396], ["O", "2i", 0.0492, 0.6154, 0.5668], ["O", "2i", 0.165, 0.1672, 0.448], ["O", "2i", 0.2695, 0.0615, 0.9892], ["O", "2i", 0.2901, 0.8107, 0.3563], ["O", "2i", 0.3098, 0.4354, 0.5933], ["O", "2i", 0.4936, 0.8554, 0.1725], ["Cl", "2i", 0.055, 0.4052, 0.8716]], "relaxed_in": "r²SCAN+rVV10", "starting_structure": "a measured one from the Crystallography Open Database"}, "ground_state": {"method": "r²SCAN+rVV10", "program": "dft", "energy_above_hull_meV_per_atom": 214, "magnetic_order": "none"}, "notes_on_the_results": {"notes": ["Without the coupling, neither edge is a threefold level that lies clear of the other bands, so no split-off energy is given."]}, "run_times": {"this_property": ["r²SCAN single point, 2 runs (74 atoms): 14 s (72 k-points) and 17 s (18 k-points) on 16 vCPUs.", "r²SCAN single point with band energies, 3 runs (74 atoms, 18 k-points): from 43 s (bands at 55 k-points) to 68 s (bands at 67 k-points) on 16 vCPUs (Intel Xeon), summing to 2.6 min.", "r²SCAN+SOC single point with band energies (74 atoms, 18 k-points, with a search for the band edges over many further k-points): 64 s on 16 vCPUs (Intel Xeon).", "Together these used 67 vCPU-minutes."]}}